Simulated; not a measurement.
{"formula": "Li8Nb2O9", "space_group": "P-1", "property": "point defect", "of": {"defect": "interstitial O"}, "method": {"name": "r²SCAN supercell at one k-point, searched from several starting structures in PBEsol, relaxed in VASP, given its energies by single points in our DFT code, corrected for its size, and set against HSE06's band edges", "program": "VASP 6.6.1 for the supercells' structures, with our DFT code for their energies, our DFT code for the band edges and the permittivity, and pydefect 0.10.1 for the correction", "known_error": "This sort of defect wasn't checked systematically, but donors' levels deeper than 0.1 eV were 0.4 eV from measured ones on average, and anion vacancies' 0.6 eV; formation energies were 0.5 eV off for Schottky and Frenkel pairs, nearly all in halides, and a like calculation of neutral oxygen vacancies was 0.8 eV off. All those tests but the oxygen vacancies' had VASP's energies for the supercells, and not our DFT code's. The cells weren't relaxed again in our DFT code, which would usually change the energies only slightly. A capture's relaxation and emission peak are more sensitive to that."}, "notes": ["Charges from +4 to −2 were calculated, in a supercell of 152 atoms whose images lie 8.8 Å apart. There, at one mean-value k-point, away from Γ, VASP relaxed 26 defect structures with PBEsol, and then, with r²SCAN, the best at each charge that the defect held. A relaxation stops, often at its first step in the second functional, once it is predicted to gain under 4 meV more in the first or 8 meV in the second, and that gain is counted. One that runs out of steps may have up to 50 meV left. The size correction (after Kumagai and Oba) uses a static permittivity of 18 to 21 by axis.", "Each charge's spin was chosen at a k-point that splits degenerate levels, and in PBEsol unless another came close there, so a higher one may be the true one. Only its likeliest places were calculated, so a lower one may have been missed. Only the nearest neighbours are listed, so longer bonds may be left out. In such a compound of Nb, HSE06's gap may be too wide as well as too narrow, and the levels' depths err with it. The edges' error also passes into the formation energies of charged states, and of those with a shallow or localised carrier.", "The remaining notes are on the crystal's structure and ground state.", "In a wide-gap oxide of Ti, V, Nb, Ta, Mo or W, the gap in r²SCAN is typically 0 to 15% below the measured edge of absorption, by our tests."], "caution": "Some of these results are doubtful; see the notes after them.", "structure": {"cell": {"a": 5.845, "b": 8.763, "c": 15.144, "alpha": 87.15, "beta": 79.16, "gamma": 70.65}, "sites": [["Li", "2i", 0.0216, 0.1257, 0.0429], ["Li", "2i", 0.0672, 0.6216, 0.462], ["Li", "2i", 0.0913, 0.8776, 0.7368], ["Li", "2i", 0.0957, 0.4083, 0.1429], ["Li", "2i", 0.1705, 0.6239, 0.2383], ["Li", "2i", 0.1751, 0.8702, 0.5372], ["Li", "2i", 0.2056, 0.3732, 0.9605], ["Li", "2i", 0.2445, 0.909, 0.3459], ["Li", "2i", 0.2856, 0.6274, 0.0498], ["Li", "2i", 0.2897, 0.3758, 0.7625], ["Li", "2i", 0.3297, 0.1289, 0.4456], ["Li", "2i", 0.3684, 0.8394, 0.1599], ["Li", "2i", 0.416, 0.3789, 0.5235], ["Li", "2i", 0.4395, 0.8771, 0.9781], ["Li", "2i", 0.4496, 0.1246, 0.261], ["Li", "2i", 0.4741, 0.6589, 0.6483], ["Nb", "2i", 0.0065, 0.3735, 0.3498], ["Nb", "2i", 0.1413, 0.1245, 0.8565], ["Nb", "2i", 0.2426, 0.1274, 0.6385], ["Nb", "2i", 0.3924, 0.6237, 0.8553], ["O", "2i", 0.0229, 0.3555, 0.8567], ["O", "2i", 0.0367, 0.1369, 0.5546], ["O", "2i", 0.0422, 0.8739, 0.2523], ["O", "2i", 0.1005, 0.6342, 0.9404], ["O", "2i", 0.1034, 0.3764, 0.6574], ["O", "2i", 0.1302, 0.1431, 0.3436], ["O", "2i", 0.1462, 0.8877, 0.0629], ["O", "2i", 0.193, 0.6235, 0.7494], ["O", "2i", 0.2053, 0.3842, 0.4365], ["O", "2i", 0.2638, 0.8731, 0.8429], ["O", "2i", 0.2775, 0.6142, 0.5593], ["O", "2i", 0.3094, 0.3725, 0.2471], ["O", "2i", 0.3401, 0.113, 0.9437], ["O", "2i", 0.359, 0.8961, 0.643], ["O", "2i", 0.4217, 0.364, 0.0563], ["O", "2i", 0.4238, 0.1251, 0.7506], ["O", "2i", 0.4747, 0.8575, 0.441], ["O", "2i", 0.4882, 0.6059, 0.1558]], "relaxed_in": "r²SCAN", "starting_structure": "a calculated one from the Materials Project"}, "values": {"host_band_gap_eV": 4.94, "stable_charges": [2, 1, 0, -1, -2], "transition_levels": [{"charges": "+2/+1", "above_valence_band_eV": 1.07, "below_conduction_band_eV": 3.87}, {"charges": "+1/0", "above_valence_band_eV": 1.4, "below_conduction_band_eV": 3.54}, {"charges": "0/-1", "above_valence_band_eV": 1.71, "below_conduction_band_eV": 3.23}, {"charges": "-1/-2", "above_valence_band_eV": 2.43, "below_conduction_band_eV": 2.51}], "formation_energy_with_fermi_level_at_valence_band_top_eV": {"+2": -0.21, "+1": 0.86, "0": 2.26, "-1": 3.97, "-2": 6.39}, "formation_energy_with_fermi_level_in_mid_gap_eV": 1.46, "growth_for_these_energies": {"favours_the_defect": "most", "chemical_potentials_from_elements_at_0_K_eV": {"O": -1.1}, "in_equilibrium_with": ["O₂ gas at 1000 K and 1 bar"]}, "opposite_growth": {"chemical_potentials_from_elements_at_0_K_eV": {"O": -4.77}, "in_equilibrium_with": ["solid Li₂O from the Materials Project", "solid LiNbO₂ from the Materials Project"], "adds_to_formation_energy_eV": 3.67}, "unpaired_electrons": {"+2": 0, "+1": 1, "0": 0, "-1": 1, "-2": 0}, "capture_of_a_carrier": {"charge_before": -1, "captures": "electron", "zero_phonon_line_eV": 2.51, "relaxation_energy_eV": 1.44, "mean_phonon_energy_meV": null, "huang_rhys_factor": null, "classical_barrier_to_nonradiative_capture_eV": null, "emission_peak_if_radiative_eV": 1.08, "emission_width_at_300_K_eV": 0.77}}, "ground_state": {"method": "r²SCAN", "program": "our DFT code", "energy_above_hull_meV_per_atom": 0, "magnetic_order": "none"}, "notes_on_the_results": {"notes": ["Aligned by the mean electrostatic potential, HSE06's valence-band top lies 0.77 eV below r²SCAN's, and its conduction-band bottom 0.33 eV above r²SCAN's, whose gap is 3.84 eV with the supercell's settings. Unless it is said below, a deep level stays put while those edges move, so its depth changes by that edge's shift.", "The formation energies and levels are from single points in our DFT code with r²SCAN, at the same k-point, on the structures that VASP relaxed: the perfect cell's and the defect's at charges of +2, +1, 0, −1 and −2. The elements' energies are our DFT code's too, as the chemical potentials are. The structures, the spins, the orbitals that decide which states count and the relaxation that follows a capture are VASP's. So are r²SCAN's own gap and band edges above, and the energy by which the perfect crystal traps a carrier, which therefore compares only roughly with the energies here. Any other structure's energy is VASP's, plus the two codes' difference at the nearest of those charges.", "At a charge of −2, it has 6 Li at 1.84 to 1.89 Å. At a charge of −1, with one unpaired electron and 83% of the atoms' spin on one O, it has 6 Li at 1.94 to 2.18 Å. At a charge of 0, it has 1 O at 1.53 Å. At a charge of +1, with one unpaired electron and 85% of the atoms' spin on two O, it has 1 O at 1.35 Å. At a charge of +2, it has 2 O at 1.49 Å and 1 Li at 1.80 Å.", "From its element at 0 K, whatever else that would form, it costs 1.10 eV less.", "At a charge of −1 the defect can capture an electron from the conduction-band bottom, which frees 2.51 eV. The atoms then rearrange, by 23.8 amu^½ Å in mass-weighted distance, and give 1.44 eV to phonons, so the emission peaks at 1.08 eV. Of that relaxation, 0.35 eV is the correction for the cell's size, mostly for the ions' polarisation beyond it. The motion and its forces are only those within the cell. An atom moves by 1.5 Å or more, so that distance is too long if a like site lies nearer. By the forces that set off that motion, the phonons' mean energy is 62 meV, and so the Huang–Rhys factor is 23. That makes the band 0.70 eV wide at half its height in the cold, and 0.77 eV at 300 K. The two states' parabolas cross 0.20 eV up, which is the classical barrier to capture without light. Any error in HSE06's gap passes into these energies. One pair of parabolas doesn't describe so long a move, so the phonons' energy, the Huang–Rhys factor and the barrier can't be trusted. The electron is taken from its band's edge, though by this method it first traps itself in this crystal, by 0.41 eV, which would lower the zero-phonon line by as much. In our tests in GaN, this method's emission peaks were 0.15 to 0.9 eV too low.", "O₂ is taken as no richer than at 1000 K and 1 bar, and all else is at 0 K. With the Fermi level less than 0.11 eV above the valence-band top, or less than 1.74 eV below the conduction-band bottom, its energy is below zero, so it would form until it had pushed the Fermi level back."]}, "run_times": {"this_property": ["Our DFT code, r²SCAN single point (76 atoms, 16 k-points): 25 s on 4 vCPUs (Intel Xeon 6975P-C).", "Our DFT code, HSE06 single point with band energies (76 atoms, 12 k-points, bands at 3 k-points): 5.0 min on 32 vCPUs (Intel Xeon).", "Our DFT code, r²SCAN single point with band energies (76 atoms, 30 k-points, bands at 4 k-points): 11 s on 16 vCPUs (AMD EPYC).", "Our DFT code, r²SCAN DFPT Γ-point phonons, permittivity and Born charges with their ground state (76 atoms, 16 k-points, further k-points of its own for the field's response): 13 s on one H100 GPU.", "pydefect, finite-size charge corrections, 27 runs: 2 to 4 s each on 4 vCPUs, summing to 83 s.", "Our DFT code, r²SCAN single point, 6 runs (1 k-point): from 37 s (152 atoms) to 6.7 min (153 atoms, spin-polarised, charged cell) on 4 vCPUs (Intel Xeon), summing to 12 min.", "Its runs, timed or not, include those on the perfect crystal, and any on an element, but not those behind its hull of competing phases."]}}